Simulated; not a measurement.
{"formula": "BaErCuSe3", "space_group": "Cmcm", "property": "lattice thermal conductivity", "of": {"temperature_K": 600}, "method": {"name": "the phonons' Boltzmann equation with three-phonon, four-phonon and isotope scattering, and wave-like tunnelling between branches, on forces from r²SCAN+rVV10", "program": "Our DFT code, phono3py 4.13 and FourPhonon 1.3, with our own scripts for the force constants", "known_error": "In our test of r²SCAN near 300 K on 7 crystals with such strongly damped phonons, it was typically a factor of 1.4 from the measured value, and mostly too low."}, "notes": ["The crystal is taken as perfectly ordered, and any mixing of its elements on one kind of site, as in a solid solution, would usually lower the conductivity, and greatly if their masses differ widely.", "The conductivity is a mean over directions, for the perfect lattice as it is at 0 K, whether or not that survives to this temperature.", "The force constants were fitted to the forces in 118 randomly displaced supercells, with Born charges found by perturbation theory in our DFT code with r²SCAN.", "The strongest bonds set the cubic forces' share, which says little of a loosely held atom.", "The carriers' medians are weighted by the heat that each mode carries, and that of the free path needn't be the product of the other two. These medians follow whichever modes still carry the heat, so more scattering can raise them.", "The carriers' speed along a direction is only its part that way, and the figures that name no direction are of the mean.", "Branches are counted from the lowest at each wavevector.", "The phonons' mesh has 750 wavevectors, and a listed mode's share of the heat is that of all its equivalent wavevectors together. The modes nearest Γ also stand for the longer waves that the mesh misses, so their shares, and those of the lowest frequencies, depend on the mesh. The four-phonon rates are sampled at random, so the lifetime and share of a mode that is scattered mostly that way can be far off.", "Tunnelling between branches is in the conductivity, and is left out of the shares of the heat and of the medians.", "The 4f levels of Er, which scatter phonons and hold heat in a real crystal, are left out.", "An element's sites are numbered in the order in which the structure lists them.", "Wavevectors q are in the reciprocal axes of the conventional cell. After ≡ comes the shortest equivalent one.", "Our tests of these vibrations against measurement had no crystal with a partly filled 4f shell in the core.", "The remaining notes are on the crystal's structure and ground state.", "Er is calculated as trivalent, with its 4f electrons held in the core, so their moment and levels are left out. Its PAW file is pslibrary's, regenerated with an added f projector that was set by agreement with VASP.", "r²SCAN+rVV10 puts Cu's and Ag's filled d levels too high, so such a compound's gap is typically 0.6 to 1.1 eV too narrow, and can close."], "caution": "Some of these results are doubtful; see the notes after them.", "structure": {"cell": {"a": 4.121, "b": 13.897, "c": 10.49}, "sites": [["Ba", "4c", 0, 0.2536, 0.25], ["Er", "4a", 0, 0, 0], ["Cu", "4c", 0, 0.5329, 0.25], ["Se", "4c", 0, 0.9325, 0.25], ["Se", "8f", 0, 0.366, 0.5594]], "relaxed_in": "r²SCAN+rVV10", "starting_structure": "a calculated one from the Open Quantum Materials Database"}, "values": {"conductivity_W_per_m_K": 1.2, "conductivity_by_axis_W_per_m_K": {"a": 1.7, "b": 0.82, "c": 0.95}, "isotopically_pure_conductivity_W_per_m_K": 1.2, "conductivity_in_100_nm_grains_W_per_m_K": 0.97, "conductivity_by_axis_within_one_100_nm_grain_W_per_m_K": {"a": 1.5, "b": 0.64, "c": 0.83}, "frequency_below_which_heat_is_carried_in_100_nm_grains_cm-1": {"50%": 46, "90%": 109}, "percent_of_heat_by_the_lowest_three_branches_in_100_nm_grains": 60, "lattice_thermal_diffusivity_mm2_per_s": 0.71, "isochoric_heat_capacity_MJ_per_m3_K": 1.64, "heat_carriers": {"median_free_path_nm": 12, "median_speed_km_per_s": 1.8, "median_lifetime_ps": 6.6, "percent_of_heat_capacity_that_carries_half_the_heat": 1.1}, "heat_carriers_along_the_best_direction": {"median_speed_km_per_s": 1.6, "median_lifetime_ps": 5.8, "percent_of_heat_capacity_that_carries_half_the_heat": 0.89}, "heat_carriers_along_the_worst_direction": {"median_speed_km_per_s": 1.5, "median_lifetime_ps": 9.4, "percent_of_heat_capacity_that_carries_half_the_heat": 0.22}, "frequency_below_which_heat_is_carried_cm-1": {"50%": 41, "90%": 99}, "percent_of_heat_by_frequency_cm-1": {"0 to 20": 15, "20 to 40": 34, "40 to 60": 26, "60 to 80": 13, "80 to 100": 3, "100 to 120": 4, "120 to 140": 3, "over 140": 3}, "percent_of_heat_by_branch": {"1": 19, "2": 22, "3": 26, "4": 6, "5": 8, "6": 2, "7 to 36": 18}, "modes_that_carry_the_most_heat": [{"branch": 3, "at": "q = (0, 1/5, 0)", "equivalent_wavevectors": 2, "frequency_cm-1": 16, "speed_km_per_s": 3.4, "lifetime_ps": 59, "percent_of_heat": 3.7}, {"branch": 3, "at": "q = (1/15, 0, 0)", "equivalent_wavevectors": 2, "frequency_cm-1": 22, "speed_km_per_s": 4.0, "lifetime_ps": 30, "percent_of_heat": 3.2}, {"branch": 2, "at": "q = (1/15, 1/5, 0)", "equivalent_wavevectors": 4, "frequency_cm-1": 15, "speed_km_per_s": 2.0, "lifetime_ps": 55, "percent_of_heat": 2.4}, {"branch": 3, "at": "q = (1/15, 1/5, 0)", "equivalent_wavevectors": 4, "frequency_cm-1": 29, "speed_km_per_s": 4.0, "lifetime_ps": 13, "percent_of_heat": 2.2}, {"branch": 3, "at": "q = (1/15, 1/5, 1/5)", "equivalent_wavevectors": 8, "frequency_cm-1": 35, "speed_km_per_s": 3.4, "lifetime_ps": 7.5, "percent_of_heat": 1.8}, {"branch": 3, "at": "q = (1/15, 0, 1/5)", "equivalent_wavevectors": 4, "frequency_cm-1": 32, "speed_km_per_s": 3.6, "lifetime_ps": 11, "percent_of_heat": 1.8}, {"branch": 3, "at": "q = (0, 0, 1/5)", "equivalent_wavevectors": 2, "frequency_cm-1": 26, "speed_km_per_s": 3.6, "lifetime_ps": 14, "percent_of_heat": 1.4}, {"branch": 2, "at": "q = (1/15, 0, 1/5)", "equivalent_wavevectors": 4, "frequency_cm-1": 21, "speed_km_per_s": 2.4, "lifetime_ps": 20, "percent_of_heat": 1.4}], "heat_capacity_weighted_anharmonic_linewidth_percent_of_frequency": 5.2, "that_linewidth_without_four_phonon_scattering_percent": 3.2, "cubic_forces_at_classical_thermal_displacements_percent_of_harmonic": 28, "four_phonon_percent_of_heat_carrying_phonons_scattering": 16, "tunnelling_percent_of_conductivity": 13}, "ground_state": {"method": "r²SCAN+rVV10", "program": "our DFT code", "energy_above_hull_meV_per_atom": 0, "magnetic_order_without_4f_moments": "none"}, "notes_on_the_results": {"notes": ["The conductivity would be 19% higher without four-phonon scattering, and 1% lower in the relaxation-time approximation.", "Our own correction for the longest sound waves, which phono3py's mesh samples poorly, gives 9% of the conductivity.", "The grains' walls are taken to scatter every phonon. The conductivity in grains includes 0.15 W/(m K) of tunnelling, which was calculated again with the walls' scattering added to the modes' widths. The values by axis within one grain include tunnelling.", "Tunnelling isn't calculated again for the mean values without four-phonon scattering and with one isotope of each element, but is held at 0.15 W/(m K).", "By the fitted force constants, the lowest optical mode at Γ is 48 cm⁻¹, with 37% of its kinetic energy on Er, 32% on Ba and 29% on Se (22% on Se2); and the lowest mode of the waves that double the cell, at the zone-boundary point q = (1, 0, 0) ≡ (0, 1, 0), is 25 cm⁻¹, moving the atoms mostly along c, with 36% of its kinetic energy on Er, 36% on Se (25% on Se2 and 11% on Se1) and 22% on Ba. Under 40 cm⁻¹ the fit can be off by tens of cm⁻¹, and can hide a weak instability. A mode can be low because its atoms are heavy, so these shares needn't show which atom is held most loosely.", "At 600 K its phonons are strongly damped. Heat then also shifts their frequencies, which is left out, and can change the value by a third or more.", "A separate calculation of its harmonic spectrum, by frozen waves, found no imaginary mode at its own wavevectors."]}, "run_times": {"this_property": ["Drawing of randomly displaced supercells: 1 s on 4 vCPUs (Intel Xeon).", "Our DFT code, r²SCAN+rVV10 single point, 122 runs: from 11 s (48 atoms, 4 k-points) to 90 s (60 atoms, 24 k-points) on 16 vCPUs, summing to 45 min.", "Our DFT code, r²SCAN DFPT permittivity and Born charges with their ground state (12 atoms, 96 k-points, 96-point k-mesh for the field's response in a reduced basis): 6.2 min on 16 vCPUs (AMD EPYC).", "phono3py and FourPhonon, phonon Boltzmann transport with three-phonon scattering and randomly sampled four-phonon processes, after a fit of force constants to given forces (12 atoms, 750 three-phonon q-points): 4.4 min on 16 vCPUs (Intel Xeon).", "Together these used 15 vCPU-hours."]}}